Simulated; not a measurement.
{"guest": "Hf", "face": "Ru(0001)", "about": "Hf in place of Ru, from the face inwards. That bears on whether it gathers at the face of a growing film of Ru, or is buried in it. The face was cut from the crystal with a = 2.71, c = 4.28 Å.", "method": "Plane-wave PAW DFT in VASP 6.6.1, with its usual datasets at 450 eV. rev-vdW-DF2 made the structures, from the proposals of the learned potential PET-MAD. RPBE, BEEF-vdW and r²SCAN+rVV10 are single points on those, with all lengths scaled to each one's own lattice. The face is an ideal one, in a small cell with no other defect, and energies are electronic unless they say otherwise. The slab is Ru54, 10.6 Å thick with its lowest 18 atoms held, in a cell of 0.57 nm² by 24.2 Å. Its k-mesh is 3×3 for structures and 4×4 shifted for energies, which are extrapolated from a Gaussian smearing of 0.2 eV, and have a dipole correction. The slab's runs have no spin, and each state was tested for a magnet from one start in rev-vdW-DF2. Against rev-vdW-DF2's, lengths are +0.9% in RPBE, +0.8% in BEEF-vdW, -0.3% in r²SCAN+rVV10. The guest is counted from solid Hf, and the atom that it replaces from solid Ru.", "search": "One Ru atom was replaced in each of 3 of its planes. At each site, PET-MAD relaxed 32 starts up to 1.5 Å off the site, and DFT the lowest one or two that stayed within 2.4 Å of it and left the other atoms on theirs. Any structure in which whole planes of the film had slid was set aside, even if lower, since these values are for the unfaulted film. The guest may be lower between the atoms, on top of the face, or where a neighbour has filled the site, none of which is sought here, and nor is any barrier.", "known_errors": ["Our check against measurements, mostly quoted ones, had only lone atoms in pure metals, with no halogen and only two on a lattice site. It added the interstitials' zero-point energies. For the deepest H's energy against the enthalpy of solution in the bulk, in 14 cases (H), rev-vdW-DF2 was off by a mean 0.11 eV (24% of their mean size), and by 21% in the changes between them, which met our mark. The first figure is 42% in RPBE, 52% in BEEF-vdW and 23% in r²SCAN+rVV10. For the face's state against the deepest, beside the enthalpy of segregation, in 15 cases (C, S, Si and H), rev-vdW-DF2 was off by a mean 0.29 eV (23% of their mean size), and by 56% in the changes between them, which missed our mark. The first figure is 25% in RPBE, 25% in BEEF-vdW and 30% in r²SCAN+rVV10. Those on a lattice site were off by 0.70 eV (50%) and 0.75 eV (79%), against measurements that we had marked beforehand as weak.", "In random samples, the differences between a case's states and tops moved by a mean 0.01 eV (1% of their mean size) and at most 0.10 eV, in 174 cases, with two more k-points each way in rev-vdW-DF2. Lone atoms' formation energies then moved by a mean 0.01 eV (1% of their mean size) and at most 0.14 eV, in 171 cases. The Bader charges' grid wasn't tested.", "Our DFT code, a second code with its own datasets, differed on the energies between states and tops by a mean 0.02 eV (1% of their mean size) and at most 0.14 eV, in 122 cases, and in r²SCAN+rVV10 by a mean 0.02 eV (1% of their mean size) and at most 0.15 eV, in 122 cases. It didn't repeat the formation energies.", "On lattice sites, a larger slab moved those differences in rev-vdW-DF2 by a mean 0.11 eV (13% of their mean size) and at most 0.53 eV, in 18 cases, and the formation energies by a mean 0.09 eV (5% of their mean size) and at most 0.59 eV, in 20 cases.", "Between the atoms, a larger slab moved those differences in rev-vdW-DF2 by a mean 0.08 eV (4% of their mean size) and at most 0.37 eV, in 9 cases, and the formation energies by a mean 0.05 eV (4% of their mean size) and at most 0.20 eV, in 9 cases.", "With three times the starts, on the same potential, 1 of 119 states and 1 of 15 tops were new or over 0.05 eV lower."], "sites": [{"site_under_the_outermost_atoms_Å": 0.0, "the_guest_lies": "in the site", "formation_energy_eV": {"rev-vdW-DF2": -1.63, "RPBE": -1.46, "BEEF-vdW": -1.49, "r²SCAN+rVV10": -1.71, "range": "0.25 eV, 16% of their mean size", "signs": "agree"}, "energy_over_that_at_4.2_Å_eV": {"rev-vdW-DF2": -1.08, "RPBE": -0.96, "BEEF-vdW": -0.88, "r²SCAN+rVV10": -1.1, "range": "0.22 eV, 22% of their mean size", "signs": "agree"}, "in_rev-vdW-DF2": {"move_off_the_site_Å": 0.32, "height_over_the_clean_face's_outermost_atoms_Å": 0.32, "nearest_neighbours_Å": {"Ru": [2.78, 2.78, 2.78, 2.78, 2.78, 2.78, 2.83, 2.83, 2.83]}, "bader_charge_e": 1.34, "largest_move_of_a_film_atom_Å": 0.06, "it_and_its_neighbours_Å": "Hf 0.00 0.00 0.32; Ru 1.38 2.40 0.01; Ru -1.38 2.40 0.01; Ru 2.76 0.00 0.01; Ru 1.39 -2.39 0.01; Ru -1.39 -2.39 0.01; Ru -2.76 0.00 0.01; Ru 0.00 -1.55 -2.05; Ru -1.34 0.77 -2.05; Ru 1.34 0.77 -2.05"}}, {"site_under_the_outermost_atoms_Å": 2.1, "the_guest_lies": "in the site", "formation_energy_eV": {"rev-vdW-DF2": -1.01, "RPBE": -0.96, "BEEF-vdW": -1.09, "r²SCAN+rVV10": -1.15, "range": "0.19 eV, 18% of their mean size", "signs": "agree"}, "energy_over_that_at_4.2_Å_eV": {"rev-vdW-DF2": -0.46, "RPBE": -0.46, "BEEF-vdW": -0.48, "r²SCAN+rVV10": -0.53, "range": "0.07 eV, 15% of their mean size", "signs": "agree"}, "in_rev-vdW-DF2": {"move_off_the_site_Å": 0.07, "height_over_the_clean_face's_outermost_atoms_Å": -1.99, "nearest_neighbours_Å": {"Ru": [2.64, 2.64, 2.64, 2.74, 2.74, 2.74, 2.74, 2.74, 2.74, 2.74, 2.74, 2.74]}, "bader_charge_e": 1.43, "largest_move_of_a_film_atom_Å": 0.11, "it_and_its_neighbours_Å": "Hf 0.00 0.00 -1.99; Ru 0.00 1.61 0.10; Ru -1.39 -0.80 0.10; Ru 1.39 -0.80 0.10; Ru 2.74 0.00 -2.02; Ru 1.37 2.37 -2.02; Ru -2.74 0.00 -2.02; Ru -1.37 -2.37 -2.02; Ru -1.37 2.37 -2.02; Ru 1.37 -2.37 -2.02; Ru -1.38 -0.79 -4.23; Ru 1.38 -0.79 -4.23; Ru 0.00 1.59 -4.23"}}, {"site_under_the_outermost_atoms_Å": 4.2, "the_guest_lies": "in the site", "formation_energy_eV": {"rev-vdW-DF2": -0.55, "RPBE": -0.5, "BEEF-vdW": -0.61, "r²SCAN+rVV10": -0.62, "range": "0.12 eV, 21% of their mean size", "signs": "agree"}, "in_rev-vdW-DF2": {"move_off_the_site_Å": 0.01, "height_over_the_clean_face's_outermost_atoms_Å": -4.18, "nearest_neighbours_Å": {"Ru": [2.72, 2.72, 2.72, 2.72, 2.72, 2.72, 2.75, 2.75, 2.75, 2.75, 2.75, 2.75]}, "bader_charge_e": 1.4, "largest_move_of_a_film_atom_Å": 0.1, "it_and_its_neighbours_Å": "Hf 0.00 0.00 -4.18; Ru -1.36 0.79 -1.96; Ru 1.36 0.79 -1.96; Ru 0.00 -1.57 -1.96; Ru 0.00 -1.59 -6.39; Ru 1.37 0.79 -6.39; Ru -1.37 0.79 -6.39; Ru -2.75 0.00 -4.16; Ru 2.75 0.00 -4.16; Ru 1.38 -2.38 -4.16; Ru -1.37 2.38 -4.16; Ru 1.37 2.38 -4.16; Ru -1.38 -2.38 -4.16"}}], "run_times": ["rev-vdW-DF2 single points on a crystal at several volumes in VASP, 2 runs (2 atoms): 280 to 370 s each on 16 vCPUs (AMD EPYC, Intel Xeon).", "RPBE single points on a crystal at several volumes in VASP, 2 runs (2 atoms): 37 to 45 s each on 16 vCPUs (AMD EPYC).", "BEEF-vdW single points on a crystal at several volumes in VASP, 2 runs (2 atoms): 384 to 448 s each on 16 vCPUs (AMD EPYC).", "r²SCAN+rVV10 single points on a crystal at several volumes in VASP, 2 runs (2 atoms): 132 to 334 s each on 16 vCPUs (AMD EPYC, Intel Xeon).", "a search with the learned potential PET-MAD, 4 runs (54 atoms): 36 to 46 s each on 16 vCPUs (AMD EPYC, Intel Xeon).", "rev-vdW-DF2 relaxation of a slab in VASP, with the learned potential PET-MAD choosing the steps, 5 runs (54 atoms): 625 to 1,679 s each on 16 vCPUs (AMD EPYC, Intel Xeon).", "rev-vdW-DF2 single point on a slab in VASP, with Bader's charges by critic2, 4 runs (54 atoms): 550 to 1,083 s each on 16 vCPUs (AMD EPYC, Intel Xeon).", "RPBE, BEEF-vdW and r²SCAN+rVV10 single points on a slab in VASP, 4 runs (54 atoms): 3,369 to 5,857 s each on 16 vCPUs (AMD EPYC, Intel Xeon).", "rev-vdW-DF2 test for spin in VASP, 4 runs (54 atoms): 1,731 to 2,623 s each on 16 vCPUs (AMD EPYC)."]}